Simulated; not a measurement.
{"formula": "Pu3V2N6", "space_group": "I4/mmm", "property": "magnetic ground state among collinear orders", "method": {"name": "r²SCAN", "program": "dft", "known_error": "On compounds of Ce, Yb and the actinides in our tests, it told rightly whether a magnet has a net moment or is an antiferromagnet in 29 of 41, and gave moments to 30 of 43 that have no magnetic order."}, "notes": ["The moments are spins alone, and a site's is that within a sphere whose radius is about 0.4 of its atom's shortest bond.", "A label such as Pu1 counts that element's sites, in the structure's order.", "The values with spin–orbit coupling rest on a further run, with no atom moved and the spins started along c. All the others leave it out. A small change in an actinide's spin doesn't show that the coupling matters little.", "The polarisation is averaged over about 0.1 eV.", "Moments that are too large can reverse the polarisation's sign, as they do in iron.", "A partly filled 5f shell has several states in r²SCAN, and a calculation can end in one that is up to 0.1 eV per atom above the lowest, with another gap and another ranking of the magnetic orders. In our tests, r²SCAN's volumes for metals with moments on plutonium ran from 6% too small to 10% too large.", "The moments on plutonium are the spins alone, without the orbital moment, which opposes the spin and is usually as large or larger. The real moments on plutonium, and their order, may be quite different, and in many such metals they vanish. With five 5f electrons plutonium's real moment is about 1 μB at most, and with six it is zero, so a larger spin here doesn't mean a larger real moment.", "In our tests r²SCAN made most magnetic metals' net moments too large, a few by over half. A weak moment can be several times too large, and even a large one may not be real.", "DFT can miss strong correlation in the 5f bands of plutonium, so the real states at the Fermi level may be quite different."], "caution": "Some of these results are doubtful; see the notes after them.", "values": {"magnetic_order": "ferrimagnetic", "kind_of_order_is_decided_in_this_method": false, "net_moment_μB_per_formula_unit": 5.98, "magnetisation_T": 0.51, "site_moments_μB": {"Pu1": -4.09, "Pu2": 4.32, "V": 0.26, "N1": -0.14}, "spin_polarisation_at_fermi_level_percent": 51, "with_spin_orbit": {"sizes_of_spin_moments_μB": {"Pu": {"from": 3.86, "to": 4.1}, "V": 0.26}, "net_spin_moment_μB_per_formula_unit": 5.78}, "without_it_on_the_same_k_points": {"sizes_of_spin_moments_μB": {"Pu": {"from": 4.09, "to": 4.32}, "V": 0.25}, "net_spin_moment_μB_per_formula_unit": 5.94}, "list_of_orders": [{"order": "the ground state's order (spins opposed in none of the Pu2–V pairs at 3.05 Å, all of the Pu1–V pairs at 3.33 Å, all of the Pu1–Pu2 pairs at 3.33 Å, none of the Pu1–Pu1 pairs at 3.83 Å, none of the V–V pairs at 3.83 Å, all of the Pu1–Pu2 pairs at 5.08 Å and none of the Pu2–Pu2 pairs at 5.42 Å)", "energy_meV_per_magnetic_atom": -4.6}, {"order": "parallel spins (0.4 μB on V)", "energy_meV_per_magnetic_atom": 0}, {"order": "spins opposed in half of the Pu2–V pairs at 3.05 Å, half of the Pu1–V pairs at 3.33 Å, none of the Pu1–Pu2 pairs at 3.33 Å, half of the Pu1–Pu1 pairs at 3.83 Å, half of the V–V pairs at 3.83 Å, half of the Pu1–Pu2 pairs at 5.08 Å and all of the Pu2–Pu2 pairs at 5.42 Å", "energy_meV_per_magnetic_atom": 2.7}]}, "structure": {"cell": {"a": 3.819, "c": 18.909}, "sites": [["Pu", "2a", 0, 0, 0], ["Pu", "4e", 0, 0, 0.1771], ["V", "4e", 0, 0, 0.397], ["N", "4e", 0, 0, 0.3023], ["N", "8g", 0, 0.5, 0.0839]], "relaxed_in": "r²SCAN", "starting_structure": "a calculated one, made by putting other elements into a structure from the Materials Project or the Crystallography Open Database and relaxing it with the learned potential PET-OMat"}, "ground_state": {"method": "r²SCAN", "program": "dft", "energy_above_hull_meV_per_atom": 0}, "notes_on_the_results": {"notes": ["By their coarse meshes of k-points, the list's energies can be several meV off.", "The magnetic order is undecided, since the lowest states are too close to rank with confidence. One of them has opposed spins and no net moment, and the values are for another. Spins are parallel out to 3.04 Å, and opposed in all of the Pu1–V pairs at 3.33 Å and in all of the Pu1–Pu2 pairs at 3.35 Å. The pairs that N bridges at over 140° are V–N–V at 3.82 Å (159°), all parallel; Pu–N–V at 4.16 Å (180°), all parallel; and Pu–N–Pu at 5.08 Å (177°) and 5.40 Å (164°), 2/3 opposed.", "This is the lowest state found from 23 collinear starts. The list's distances and energies, per Pu or V atom, are from rougher runs with fewer k-points, on the structure relaxed from parallel spins. With the two compared states relaxed and with the full k-points, this state lies 5.2 meV per Pu or V atom below parallel spins. The list leaves out further states, from +9.8 up."]}}